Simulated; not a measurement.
{"formula": "SrFePuO6", "space_group": "P-31c", "property": "relaxed structure and formation energy", "method": {"name": "r²SCAN+U (U = 2.5 eV on Fe and 1 eV on Pu)", "program": "dft", "known_error": "On 18 oxides and halides of Np and Pu in our tests, each left out of the fit of its elements' energies, it missed measured formation enthalpies by 0.04 eV per atom on average, but, partly against estimated enthalpies, it put some halides 0.05 to 0.27 too low."}, "notes": ["A learned potential took the relaxation's first steps, and DFT finished it. No distortion of lower symmetry was looked for, except any that an order of spins or orbitals brings, so the crystal may be unstable against one.", "The values with spin–orbit coupling rest on a further run, with no atom moved and the spins started along c. All the others leave it out.", "The hull is built from a list of measured and predicted phases of these elements, in the same method. Most of those were relaxed by a learned potential and then loosely by DFT, which in a few left the potential's cell as it was.", "The energies of the metals with a U, and of O₂, F₂ and Cl₂, each have a shift that is fitted to measured formation enthalpies.", "The density takes Pu's mass number as 244.", "The formation energy is relative to fcc Sr (ferromagnetic in r²SCAN, unlike the real metal; the moments lower that metal by about 8 meV per Sr atom), Fe's fitted energy, Pu's fitted energy and O₂'s fitted energy.", "Our list of phases has no other structure of this formula, so none was compared.", "The moments on plutonium are the spins alone, without the orbital moment, which opposes the spin and is usually as large or larger. The real moments on plutonium, and their order, may be quite different, or they may vanish.", "Plutonium has no stable isotope, so this crystal is radioactive.", "The formation energy isn't corrected for spin–orbit coupling.", "In our tests on oxides, the gap in r²SCAN with a U missed measured ones by 0.5 eV on average, and was about as often too wide as too narrow.", "With spin–orbit coupling a gap in r²SCAN+U is usually too narrow, so it needn't be nearer the real one than the gap without.", "r²SCAN+U can choose the wrong magnetic order, or give one to a crystal that really has none."], "caution": "Some of these results are doubtful; see the notes after them.", "structure": {"cell": {"a": 5.336, "c": 10.714}, "sites": [["Sr", "2b", 0, 0, 0], ["Fe", "2c", "1/3", "2/3", 0.25], ["Pu", "2d", "2/3", "1/3", 0.25], ["O", "12i", 0.004, 0.3709, 0.648]], "relaxed_in": "r²SCAN+U (U = 2.5 eV on Fe and 1 eV on Pu)", "before_relaxation": {"source": "a calculated one from the Alexandria database", "space_group": "P-31c", "cell": {"a": 5.38, "c": 10.834}, "sites": [["Sr", "2b", 0, 0, 0], ["Fe", "2c", "1/3", "2/3", 0.25], ["Pu", "2d", "2/3", "1/3", 0.25], ["O", "12i", 0.0042, 0.3707, 0.6482]]}}, "values": {"formation_energy_eV_per_atom": -2.366, "energy_above_hull_meV_per_atom": 101, "band_gap_eV": 1.7, "gap_is_direct": false, "least_direct_gap_eV": 1.76, "density_g_per_cm3": 6.08, "volume_Å3_per_atom": 14.68, "magnetic_order": "ferromagnetic", "kind_of_order_is_decided_in_this_method": false, "net_moment_μB_per_formula_unit": 6.0, "band_gap_with_spin_orbit_eV": 1.48, "dimensions_of_bonding": 3, "is_polar": false, "nearest_neighbours_Å": {"Pu–O": 2.0, "Fe–O": 2.03, "Sr–O": 2.53}, "neighbours": {"Sr": "6 O at 2.53 Å [SrO₆ octahedron, angles 85 to 95°]", "Fe": "6 O at 2.03 Å [FeO₆ octahedron, angles 80 to 94°]", "Pu": "6 O at 2.00 Å [PuO₆ octahedron, angles 81 to 94°]", "O": "1 Pu at 2.00 Å, 1 Fe at 2.03 Å and 1 Sr at 2.53 Å"}, "shortest_distances_of_other_pairs_Å": {"Fe–Pu": 3.08}, "lowest_mixture_of_other_formulas": [{"formula": "SrPuO4", "space_group": "Pbcm", "share_of_atoms": 0.667, "formation_energy_eV_per_atom": -2.991, "structure_is_by_analogy": true}, {"formula": "Fe2O3", "space_group": "R-3c", "share_of_atoms": 0.278, "formation_energy_eV_per_atom": -1.703, "structure_is_from": "the Materials Project"}, {"formula": "O2", "share_of_atoms": 0.056}], "energy_above_that_mixture_meV_per_atom": 101}, "notes_on_the_results": {"notes": ["Through its 6 O, Sr shares corners with 6 Fe and 6 Pu. Through its 6 O, Fe shares edges with 3 Pu, and corners with 6 Sr. Through its 6 O, Pu shares edges with 3 Fe, and corners with 6 Sr.", "The magnetic order is undecided, since the lowest states are too close to rank with confidence.", "Occupations of the d and f shells' natural orbitals, out of 1 for each spin, with U = 2.5 eV on Fe and 1 eV on Pu: Fe, majority 1.00 × 2, 0.99 × 3 and minority 0.27 × 2, 0.10 × 2, 0.08; Pu, majority 0.99, 0.51 × 3, 0.24 × 2, 0.21 and minority 0.38, 0.35 × 2, 0.19 × 2, 0.18, 0.02. These 5f orbitals are found without spin–orbit coupling, which would mix them, so the real states are combinations of them.", "The electrons with a U may settle in several states, and this is the lowest that a search found in this cell.", "The band gap is indirect, from M to Γ. Both edges of the gap belong to the majority spin. The least direct gap within one spin lies at a point near k = (0.64, −0.32, 0.19). Here k is in the reciprocal axes of the conventional cell."]}, "run_times": {"relaxation_and_ground_state": ["The learned potential PET-OMat, first guess at the structure, which DFT may not use (18 atoms): 9 s on 4 vCPUs (AMD EPYC).", "r²SCAN+U single point, 18 runs: from 14 s (18 atoms, 32 k-points, light settings) to 4.0 min (18 atoms, 48 k-points, spin-polarised) on 4 vCPUs, summing to 21 min.", "r²SCAN+U single point, 11 runs (spin-polarised): from 14 s (36 atoms, 16 k-points, light settings) to 2.0 min (36 atoms, 98 k-points) on 16 vCPUs, summing to 6.5 min.", "r²SCAN+U search for the lowest filling of the orbitals, 4 runs (18 atoms, 12 k-points, spin-polarised, light settings): 18 s to 2.6 min each on 4 vCPUs, summing to 4.3 min.", "r²SCAN+U relaxation, 6 runs (18 atoms, spin-polarised): from 21 s (48 k-points, 5 steps) to 24 min (75 k-points, 17 steps) on 16 vCPUs, summing to 35 min.", "r²SCAN+U single point with band energies, 3 runs (18 atoms, 196 k-points, spin-polarised): from 30 s (bands at 22 k-points) to 48 s (bands at 21 k-points) on 16 vCPUs (Intel Xeon), summing to 2.0 min.", "r²SCAN+U single point with band energies (18 atoms, 32 k-points, bands at 13 k-points, spin-polarised): 45 s on 4 vCPUs (Intel Xeon).", "r²SCAN+U+SOC single point with band energies, 2 runs (18 atoms, 32 k-points): 92 s (bands at 13 k-points) and 3.4 min (with a search for the band edges over many further k-points) on 16 vCPUs.", "Together these used 15 vCPU-hours."]}}